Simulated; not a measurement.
{"formula": "MoS2", "space_group": "P6_3/mmc", "property": "point defect", "of": {"defect": "B on Mo's site"}, "method": {"name": "HSE06 supercell at one k-point, with the atoms relaxed from where r²SCAN+rVV10 left them after a search in PBEsol, and corrected for its size, with r²SCAN+rVV10's changes of energy in a larger supercell of 114 atoms", "program": "VASP 6.6.1, with our DFT code for the band gap and the permittivities, our DFT code for the step to the valence-band top and the gap's change on relaxing, and pydefect 0.10.1 for the correction", "known_error": "This sort of defect wasn't checked systematically, but donors' levels deeper than 0.1 eV were 0.3 eV from measured ones on average, and anion vacancies' 0.5 eV; those tests had no larger supercell and no relaxation in the hybrid. This method failed a later check on impurities of many sorts, though it would have passed without the cases in Ge. It missed 11 of 52 measured levels, and we allowed at most a fifth. With each missed one put at a band edge, it was off by 17% of the gap on average, and a guess of mid-gap by 24%. That leaves out 54 more, which it hadn't settled or hadn't been run for. Of the 33 in hosts other than Ge it missed 2, and was off by 9%, against that guess's 24%. Any check of this hybrid's levels against measurement, here or in the notes, used r²SCAN's step from the supercell's highest filled level to the valence-band top. None was repeated with the hybrid's own step, which is used here. That step is calculated in our DFT code, and is taken to be the same in VASP."}, "notes": ["Charges from +1 to −1 were calculated, in a supercell of 54 atoms whose images lie 9.5 Å apart. There, at one mean-value k-point, away from Γ, VASP relaxed 13 defect structures with PBEsol, and then, with r²SCAN+rVV10, the best at each charge that the defect held. A relaxation stops, often at its first step in the second functional, once it is predicted to gain under 4 meV more in the first or 8 meV in the second, and that gain is counted. One that runs out of steps may have up to 50 meV left. The size correction (after Kumagai and Oba) uses a static permittivity of 5.8 to 14.8 by axis.", "No charge more negative than −1 was calculated, though it may reach one, so a level may be missing. This B has three valence electrons fewer than the Mo that it replaces, so the defect could take electrons as far as a charge of −3, and may well have further acceptor levels. Only the nearest neighbours are listed, so longer bonds may be left out."], "caution": "Some of these results are doubtful; see the notes after them.", "structure": {"cell": {"a": 3.173, "c": 12.435}, "sites": [["Mo", "2c", "1/3", "2/3", 0.25], ["S", "4f", "1/3", "2/3", 0.6249]], "relaxed_in": "r²SCAN+rVV10", "starting_structure": "a measured one from the Crystallography Open Database"}, "values": {"host_band_gap_eV": 1.33, "stable_charges": [0, -1], "further_charges_may_be_stable": true, "transition_levels": [{"charges": "0/-1", "above_valence_band_eV": 0.31, "below_conduction_band_eV": 1.03}], "capture_of_a_carrier": {"charge_before": 0, "captures": "electron", "zero_phonon_line_eV": 1.03, "relaxation_energy_eV": 0.05, "mean_phonon_energy_meV": null, "huang_rhys_factor": null, "classical_barrier_to_nonradiative_capture_eV": null, "emission_peak_if_radiative_eV": 0.97, "emission_width_at_300_K_eV": 0.12}}, "ground_state": {"method": "r²SCAN+rVV10", "program": "our DFT code", "energy_above_hull_meV_per_atom": 0, "magnetic_order": "none"}, "notes_on_the_results": {"notes": ["VASP then relaxed the perfect cell and three of the defect's structures in HSE06, on the same lattice but without dispersion forces. The perfect cell's atoms moved by up to 0.02 Å, which gained 0.18 eV, and the defect's structures were given the same moves beforehand. The valence-band top is the perfect cell's highest level, moved by HSE06's own step from its k-point to the true top. The gap of 1.33 eV is HSE06's by our DFT code on r²SCAN's structure, less the 0.14 eV by which relaxing narrowed it in the crystal's own cell. The step from the perfect cell's highest filled level to the valence-band top is 0.36 eV, by two HSE06 runs in our DFT code: the relaxed perfect supercell at its one k-point, and the crystal's own cell on a k-mesh, with its atoms given that part of the supercell's moves which keeps the crystal's symmetry. Having only one k-point shifts that level, usually downwards through the exact exchange, and counting the step from it cancels that error.", "With r²SCAN+rVV10, VASP also relaxed the states that are stable or nearly so in a larger supercell, of 114 atoms whose images lie 13.8 Å apart, and corrected them likewise. That changed their energies by +0.09 eV at 0 and +0.01 eV at −1. HSE06 wasn't run in that cell, and its energies at those charges are given the same changes.", "Not every state passed its checks in the larger supercell: at a charge of +1, a filled level lies too near an empty one there to be sure that it holds its electrons. So that cell gives no settled energy at a charge of +1. Any figure for that charge is only rough, and takes its change from the nearest states that passed, as +0.09 eV at +1.", "As the Fermi level rises through the gap, the defect's charge goes from 0 to −1. (0/−1) lies 0.31 eV above the valence-band top and 1.03 eV below the conduction-band bottom. It isn't known whether the defect can turn positive.", "At a charge of −1, it has 4 S at 1.89 to 1.92 Å, where Mo had 6 S at 2.39 Å (of which 2 S are now 3.21 Å away), and lies 0.9 Å off the site, and one S atom has moved 1.0 Å towards the defect's site. At a charge of 0, with one unpaired electron and 68% of the atoms' spin on four Mo, it has 4 S at 1.89 to 1.93 Å, where Mo had 6 S at 2.39 Å (of which 2 S are now 3.24 Å away), and lies 0.9 Å off the site, and one S atom has moved 1.0 Å towards the defect's site.", "The defect's own relaxation in HSE06 gained 0.01 eV at +1, 0.01 eV at 0 and 0.01 eV at −1.", "At a charge of 0 the defect can capture an electron from the conduction-band bottom, which frees 1.03 eV. The atoms then move, by 1.0 amu^½ Å in mass-weighted distance, and give 0.05 eV to phonons, so the emission peaks at 0.97 eV. They relax too little within the cell for the phonons' energy to be told from noise, but by a classical estimate the band is 0.12 eV wide at half its height at 300 K. As it came, that energy is 30 meV, for a Huang–Rhys factor of 1.8, which is only for information. The two states' parabolas cross 4.4 eV up, which is the classical barrier to capture without light. Any error in HSE06's gap passes into these energies. With so little relaxation the barrier can't be told from noise either. In our one test, HSE06 put the emission of C in GaN 0.6 eV too low.", "In r²SCAN another spin lay about as low at a charge of −1. The hybrid wasn't run with that spin, so such a charge may be more stable than it seems here.", "The remaining notes are on the crystal's structure and ground state.", "At its size, the gap in r²SCAN+rVV10 is typically 20 to 40% too narrow, by our tests, and can be under half the real one."]}, "run_times": {"this_property": ["Our DFT code, r²SCAN single point, 2 runs (6 atoms): 4 s (98 k-points) and 9 s (432 k-points) on 4 vCPUs (Intel Xeon).", "Our DFT code, r²SCAN single point with band energies, 4 runs (6 atoms): from 7 s (98 k-points, bands at 8 k-points) to 11 s (98 k-points, bands at 79 k-points) on 4 vCPUs (Intel Xeon), summing to 34 s.", "Our DFT code, HSE06 single point with band energies (6 atoms, 243 k-points, bands at 4 k-points): 47 s on 16 vCPUs (Intel Xeon).", "Our DFT code, r²SCAN DFPT Γ-point phonons, permittivity and Born charges with their ground state (6 atoms, 243 k-points, further k-points of its own for the field's response): 12 s on 16 vCPUs (Intel Xeon).", "pydefect, finite-size charge corrections, 19 runs: 2 to 3 s each on 4 vCPUs (AMD EPYC), summing to 39 s.", "Our DFT code, HSE06 single point of the perfect supercell for the step to the valence-band top (54 atoms, 1 k-point): 28 s on 16 vCPUs (Intel Xeon).", "Our DFT code, HSE06 single point with band edges, on the relaxed atoms, for the step to the valence-band top (6 atoms, 162 k-points): 8 s on 16 vCPUs (Intel Xeon).", "Our DFT code, HSE06 single point with band edges for the step to the valence-band top (6 atoms, 162 k-points): 7 s on 16 vCPUs (Intel Xeon).", "Its runs, timed or not, include those on the perfect crystal, and the semilocal search for the defect's structures."]}}